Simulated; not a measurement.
{"formula": "CaY2S4", "space_group": "Pnma", "property": "point defect", "of": {"defect": "Li on Ca's site"}, "method": {"name": "HSE06 supercell at one k-point, with the atoms held where r²SCAN left them after a search in PBEsol, and corrected for its size", "program": "VASP 6.6.1, with our DFT code for the band gap and the permittivities, and pydefect 0.10.1 for the correction"}, "notes": ["Charges from +3 to −1 were calculated, in a supercell of 84 atoms whose images lie 11.7 Å apart. There, at one mean-value k-point, away from Γ, VASP relaxed 18 defect structures with PBEsol, and then, with r²SCAN, the best at each charge that the defect held. A relaxation stops, often at its first step in the second functional, once it is predicted to gain under 4 meV more in the first or 8 meV in the second, and that gain is counted. One that runs out of steps may have up to 50 meV left. The size correction (after Kumagai and Oba) uses a static permittivity of 14.3 to 15.5 by axis.", "This Li has no valence electron left to give once the defect's charge is −1, so at +1 and +3 the further holes are on the host's atoms. Only the nearest neighbours are listed, so longer bonds may be left out.", "The remaining notes are on the crystal's structure and ground state.", "The gap in r²SCAN is typically 20 to 30% too narrow, by our tests."], "caution": "Some of these results are doubtful; see the notes after them.", "structure": {"cell": {"a": 12.997, "b": 3.898, "c": 13.133}, "sites": [["Ca", "4c", 0.1298, 0.25, 0.0819], ["Y", "4c", 0.3541, 0.25, 0.2967], ["Y", "4c", 0.3917, 0.25, 0.9168], ["S", "4c", 0.0288, 0.25, 0.8824], ["S", "4c", 0.2442, 0.25, 0.4744], ["S", "4c", 0.2821, 0.25, 0.737], ["S", "4c", 0.4672, 0.25, 0.1173]], "relaxed_in": "r²SCAN", "starting_structure": "a calculated one from the Materials Project"}, "values": {"host_band_gap_eV": 2.47, "stable_charges": null, "transition_levels": [{"charges": "+3/+1", "above_valence_band_eV": null, "below_conduction_band_eV": null}, {"charges": "+1/-1", "above_valence_band_eV": 0.37, "below_conduction_band_eV": 2.09}]}, "ground_state": {"method": "r²SCAN", "program": "our DFT code", "energy_above_hull_meV_per_atom": 0, "magnetic_order": "none"}, "notes_on_the_results": {"notes": ["VASP then ran HSE06 on four of the defect's structures and on the perfect cell, with the atoms held. Those are the states that were stable in r²SCAN or might become so, and the hybrid hasn't tested any other charge. The valence-band top is the perfect cell's highest level, moved by r²SCAN's step from its k-point to the true top, and the gap of 2.5 eV is HSE06's by our DFT code.", "As the Fermi level rises through the gap, the defect's charge seems to go from +3 to +1, then −1. (+3/+1) isn't settled: at a charge of +2, its electron might trap itself in so polar a crystal, and no distortion that would trap it was calculated. Whatever that state's energy, the charges +3 and +1 cross 0.32 eV above the valence-band top and 2.14 eV below the conduction-band bottom. The charge of +1 may not be stable at all, since the state at a charge of +2 may lie lower. (+1/−1) lies 0.37 eV above the valence-band top and 2.09 eV below the conduction-band bottom. It takes more than one electron at once (negative U), and there the charge 0 lies 0.32 eV higher by a hydrogen-like estimate.", "Counting from the valence-band top, the study from r²SCAN's energies, in the same gap, has (+3/+1) unsettled at 0.27 eV; (+1/−1) at 0.30 eV.", "At a charge of −1, it has 5 S at 2.50 to 2.98 Å, where Ca had 7 S at 2.88 to 3.04 Å (of which 2 S are now 3.58 Å away), and lies 0.6 Å off the site. At a charge of +1, it has 5 S at 2.54 to 2.76 Å, where Ca had 7 S at 2.88 to 3.04 Å (of which 2 S are now 3.21 to 3.52 Å away), and lies 0.7 Å off the site, and one S atom has moved 1.2 Å towards the defect's site, and two S have formed a bond of 2.12 Å. At a charge of +3, it has 6 S at 2.53 to 3.08 Å, where Ca had 7 S at 2.88 to 3.04 Å (of which 2 S are now 3.74 Å away), and lies 1.3 Å off the site, and one S atom has moved 2.3 Å towards the defect's site, and two S have formed a bond of 2.07 Å.", "HSE06 often makes so wide a gap too narrow, by a few tenths of an eV or, in the widest, by over 2 eV, so levels may lie further from one edge or both than is given, and one just inside the true gap may be missed.", "The remaining notes are on the crystal's structure and ground state.", "Learned potentials relaxed some other structures of this formula and put them higher, and DFT didn't calculate them, so one may still be lower."], "on_the_method": {"known_error": "Only two deep acceptors' levels were checked, which were 0.06 and 0.13 eV deeper than measured."}}, "run_times": {"this_property": ["Our DFT code, r²SCAN single point (28 atoms, 20 k-points): 20 s on 4 vCPUs (AMD EPYC).", "Our DFT code, HSE06 single point (28 atoms, 24 k-points): 3.9 min on 32 vCPUs (AMD EPYC).", "Our DFT code, r²SCAN single point with band energies (28 atoms, 32 k-points, bands at 4 k-points): 10 s on 16 vCPUs (AMD EPYC).", "Our DFT code, r²SCAN DFPT Γ-point phonons, permittivity and Born charges with their ground state (28 atoms, 24 k-points, further k-points of its own for the field's response): 3.6 min on 16 vCPUs (AMD EPYC).", "pydefect, finite-size charge corrections, 31 runs: 2 to 7 s each on 4 vCPUs, summing to 94 s.", "Its runs, timed or not, include those on the perfect crystal, and the semilocal search for the defect's structures."]}}